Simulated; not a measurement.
{"formula": "Rb2Cu(H2P2O7)2·2H2O", "space_group": "P-1", "property": "magnetic ordering temperature, exchange couplings and magnons", "method": {"name": "r²SCAN+U (U = 3 eV on Cu) fit to collinear orders' energies, with a classical Monte Carlo", "program": "The DFT code and UppASD 6.0.2", "known_error": "Our tests had too few crystals with such spins to give its error."}, "notes": ["These values belong to the calculated collinear order, which may well not be the real one, and another order would have others.", "The couplings are from the energies of collinear orders, with the relaxed crystal held. 14 runs were made, in cells of up to 62 atoms. The k-meshes have 12 to 18 points.", "Without a U, this fit gave KCuF₃ five times its measured temperature, so with spins on Cu its temperatures may be far too high.", "The remaining notes are on the crystal's structure and ground state.", "In our tests on ten oxides and oxychlorides of divalent Cu, the gap in r²SCAN with a U missed measured ones by 0.4 eV on average, and was from 1.0 too narrow to 0.4 too wide.", "r²SCAN+U can choose the wrong magnetic order, or give one to a crystal that really has none."], "caution": "The crystal's structure or ground state is in some doubt; see the notes after the results.", "values": {"curie_temperature_K": null}, "structure": {"cell": {"a": 6.891, "b": 7.447, "c": 7.807, "alpha": 83.43, "beta": 71.77, "gamma": 84.48}, "sites": [["Rb", "2i", 0.3922, 0.7745, 0.219], ["Cu", "1a", 0, 0, 0], ["H", "2i", 0.115, 0.317, 0.7669], ["H", "2i", 0.1303, 0.1856, 0.6201], ["H", "2i", 0.2467, 0.4566, 0.0305], ["H", "2i", 0.443, 0.2299, 0.3984], ["P", "2i", 0.1711, 0.2303, 0.2366], ["P", "2i", 0.249, 0.6895, 0.756], ["O", "2i", 0.0543, 0.2132, 0.7433], ["O", "2i", 0.0684, 0.7292, 0.6631], ["O", "2i", 0.1958, 0.1139, 0.0843], ["O", "2i", 0.2343, 0.8307, 0.8837], ["O", "2i", 0.2387, 0.4965, 0.8396], ["O", "2i", 0.2629, 0.4171, 0.1562], ["O", "2i", 0.2605, 0.1497, 0.3825], ["O", "2i", 0.4373, 0.7117, 0.5831]], "relaxed_in": "r²SCAN+U (U = 3 eV on Cu)", "starting_structure": "a calculated one from the Materials Project"}, "ground_state": {"method": "r²SCAN+U", "program": "dft", "energy_above_hull_meV_per_atom": 3, "magnetic_order": "ferromagnetic", "kind_of_order_is_decided_in_this_method": false}, "notes_on_the_results": {"notes": ["They are fitted to E = −Σ J e·e over pairs of unit vectors, so a positive J favours parallel spins. There are 4 couplings, out to 8.6 Å, which take in those of longer bonds. Of the couplings, 1 is too small to tell from none, and taken as none. The fit misses the energies by 0.00 meV per spin, where those energies span 0.02 meV per spin. The spins are Cu 1.0 μB, by the orders' net moments.", "No coupling reaches 0.01 meV, so its spins are as good as free, and there are no values.", "The remaining notes are on the crystal's structure and ground state.", "The magnetic order is undecided, since the lowest states are too close to rank with confidence."]}, "run_times": {"this_property": ["r²SCAN+U single point, 14 runs (62 atoms, spin-polarised): from 20 s (12 k-points) to 41 s (18 k-points) on 16 vCPUs (AMD EPYC), summing to 5.6 min."]}}